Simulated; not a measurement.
{"formula": "NiCrSe4", "space_group": "P2/m", "property": "plasma frequency and Fermi velocity", "method": {"name": "r²SCAN+rVV10", "program": "The DFT code and BoltzTraP2 26.3.1", "known_error": "In our tests on 28 metals, its plasma frequencies missed the measured ones by 13% in the median and were mostly too high, most of all in the magnets Fe and FeSn, at 1.7 and 2.6 times the measured."}, "notes": ["BoltzTraP2 interpolated the bands from 656 irreducible k-points. The sums over the Fermi surface are at 300 K, without spin–orbit coupling. The plasma frequency is Drude's, unscreened. All electrons are taken to have one mean free path λ, which isn't calculated. Correlations that make electrons heavier are left out.", "These are the figures of the magnetic order that is given, and can change much with that order.", "The remaining notes are on the crystal's structure and ground state.", "Without a U, r²SCAN+rVV10 can turn an insulating sulfide or selenide with moments into a metal, as r²SCAN did GaV₄S₈ in our tests, though most such metals had no gap in HSE06 either.", "r²SCAN+rVV10 can give a metal moments that are too large, or that the real one lacks, and can choose the wrong order."], "caution": "The crystal's structure or ground state is in some doubt; see the notes after the results.", "values": {"plasma_frequency_eV": 2.81, "rms_fermi_velocity_1e5_m_per_s": 3.89, "resistivity_times_mean_free_path_1e-16_ohm_m2": 26.8, "lowest_plasma_frequency_eV": 2.06, "highest_plasma_frequency_eV": 3.51, "resistivity_times_mean_free_path_along_best_axis_1e-16_ohm_m2": 17.2, "resistivity_times_mean_free_path_along_worst_axis_1e-16_ohm_m2": 44.6}, "structure": {"cell": {"a": 5.289, "b": 3.586, "c": 6.116, "beta": 89.73}, "sites": [["Ni", "1a", 0, 0, 0], ["Cr", "1f", 0, 0.5, 0.5], ["Se", "2m", 0.26, 0, 0.3282], ["Se", "2n", 0.2362, 0.5, 0.848]], "relaxed_in": "r²SCAN+rVV10", "starting_structure": "a calculated one from the Alexandria database"}, "ground_state": {"method": "r²SCAN+rVV10", "program": "dft", "energy_above_hull_meV_per_atom": 42, "magnetic_order": "antiferromagnetic", "kind_of_order_is_decided_in_this_method": false}, "notes_on_the_results": {"notes": ["The plasma frequency is 3.51 eV along b, 2.65 at 8° from [101] and 2.06 at 16° from [10−1], with a root mean square of 2.81. On their own k-mesh, these sums have 0.39 states per eV and atom at the Fermi level.", "The resistivity times λ is 17.2 × 10⁻¹⁶ Ω m² along b, 32.2 at 5° from [101] and 44.6 at 13° from [10−1], with a harmonic mean of 26.8.", "The remaining notes are on the crystal's structure and ground state.", "The magnetic order is undecided, since the lowest states are too close to rank with confidence."]}, "run_times": {"this_property": ["r²SCAN+rVV10 single point with band energies, 6 runs (12 atoms, 378 k-points, spin-polarised): from 44 s (bands at 100 k-points) to 77 s (bands at 320 k-points) on 16 vCPUs (AMD EPYC), summing to 6.4 min.", "BoltzTraP2, band interpolation and Boltzmann transport, 3 runs (12 atoms, 14 bands): from 4 s (100 irreducible k-points) to 7 s (656 irreducible k-points) on 4 vCPUs (AMD EPYC), summing to 16 s.", "Together these used 1.7 vCPU-hours."]}}